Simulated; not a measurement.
{"material": "Eu on β-Ga₂O₃(001)", "family": "contacts to zinc oxide and gallium oxide", "design": {"semiconductor": "beta-Ga2O3", "face": "(001)", "contact": "Eu"}, "name": "Eu on β-Ga₂O₃(001)", "semiconductor": "beta-Ga2O3", "semiconductor_face": "(001)", "contact": "Eu", "contact_structure": "bcc", "contact_space_group": "Im-3m", "spin": "parallel moments", "terminating_element": null, "segregated_element": null, "method": "Periodic cells of alternating semiconductor and contact, each with two interfaces and its own orientation of the contact, which takes the strain. The learned potential PET-MAD chose each cell's endings and arrangement. The DFT code then relaxed all but the semiconductor's middle in r²SCAN (PAW, 480 eV). A barrier joins r²SCAN's Fermi level to the bulk's HSE06 band edges through the electrostatic potential in that middle. It and the interface energy are means of the cell's two interfaces. The interface energy is against the bulk semiconductor and the strained contact, whose strain energy is the learned potential's, at the chemical potentials given, which are in the middle of any range that is left free, and against the pure element for any added atoms. That with no reservoir has each cell at the potentials that favour it least, of those that the two crystals allow. A relaxation has settled once its forces are under 0.12 eV/Å and the next step promises under 0.03 eV, or once they are under 0.35 eV/Å and two steps have gained under 0.03 eV.", "check_against_measurements": {"summary": "This method failed its comparison with measurements on such contacts. Against published electron barriers of 28 contacts on ZnO and β-Ga₂O₃, it was 0.57 eV off (root mean square), and 0.28 eV too low on average. The difference between two contacts was 0.75 eV off, which is worse than the 0.25 eV of predicting none, as it makes barriers vary with the metal far more than measured ones do. Compounds and interface energies are unchecked. That comparison came before the search was made to favour stoichiometric faces, and a rerun of most of its cases was still worse than predicting none. The calculated gaps of ZnO and β-Ga₂O₃ are only 2.50 and 4.19 eV, against a measured 3.35 (as quoted in Allen's thesis, University of Canterbury, 2008) and 4.88 (as quoted by Mock et al., Physical Review B 96, 245205, 2017), so hole barriers are probably too low. So these values are this method's, and aren't known to be a real contact's.", "properties": {}}, "notes": ["every interface is clean and at 0 K; the search lets the outer 3 to 4 Å of each crystal mix, which for a reactive metal can take up most or all of the contact, as that may be only 11 Å thick", "the search is short and can miss the lowest arrangement, and the barriers have no image lowering or band bending", "the k-mesh is shifted to leave out the zone's centre, so states at a band's very edge aren't sampled; a negative barrier means that the Fermi level lies in the band, and its size is rough", "the learned potential was given Sr in place of Eu", "in choosing the cells, any more or less O than a stoichiometric face has was priced at whichever end of the semiconductor's range of chemical potentials favours it least", "the learned potential has no spin; in r²SCAN the moments were set parallel and no other order was tried, though the real crystal may be antiferromagnetic or nonmagnetic"], "caution": "Some of these results are doubtful; see the notes after them.", "electron_barrier_eV": -0.0, "hole_barrier_eV": 4.19, "hse06_band_gap_eV": 4.19, "interface_energy_J_per_m2": -4.46, "interface_energy_with_no_reservoir_J_per_m2": -2.59, "values_are": "means over the cells", "cells_without_a_result": 1, "barrier_standard_error_eV": 1.15, "barrier_standard_error_is": "from the difference between a cell's two interfaces", "chemical_potentials_against_the_elements_eV": {"Ga": -2.61, "O": -1.74, "Eu": 0.0}, "cells": [{"contact_face": "(110)", "contact_strains_percent": [2.5, -2.6], "area_angstrom2": 55.9, "formula": "Eu19Ga47O78", "electron_barrier_eV": -0.0, "hole_barrier_eV": 4.19, "interface_energy_J_per_m2": -4.46, "rough_electron_barriers_at_the_semiconductors_upper_and_lower_faces_from_the_field_in_its_middle_eV": [1.15, -1.15], "k_mesh": [4, 4, 1], "largest_force_eV_per_angstrom": 0.165, "relaxation_settled": false, "thickest_mixed_layer_angstrom": 4.2, "contact_atoms": 19, "contact_atoms_over_3.6_angstrom_from_the_semiconductors": 4, "structure_from_the_learned_potential": {"lattice_angstrom": [[4.557, 6.128, 0.0], [-4.557, 6.128, 0.0], [-2.707, 4.723, 38.576]], "species": ["O", "O", "O", "Eu", "O", "Eu", "O", "Eu", "O", "O", "O", "Ga", "O", "Ga", "O", "O", "Ga", "Ga", "Ga", "Ga", "O", "O", "O", "O", "O", "O", "Ga", "Ga", "O", "Ga", "O", "O", "Ga", "Ga", "Ga", "O", "O", "O", "O", "O", "O", "Ga", "Ga", "Ga", "O", "O", "O", "Ga", "Ga", "Ga", "O", "O", "O", "O", "O", "O", "Ga", "Ga", "Ga", "O", "O", "O", "Ga", "Ga", "Ga", "O", "O", "O", "O", "O", "O", "Ga", "Ga", "Ga", "O", "O", "O", "Ga", "Ga", "Ga", "O", "O", "O", "O", "O", "O", "Ga", "Ga", "Ga", "O", "O", "O", "Ga", "Ga", "Ga", "O", "O", "O", "O", "O", "O", "Ga", "Ga", "Ga", "O", "Ga", "O", "O", "Ga", "Ga", "O", "O", "O", "O", "O", "O", "Ga", "Ga", "Ga", "Ga", "Eu", "O", "Ga", "O", "O", "O", "O", "Eu", "Eu", "Eu", "O", "O", "Eu", "Eu", "Eu", "Eu", "Eu", "Eu", "Eu", "Eu", "Eu", "Eu", "Eu", "Eu"], "cartesian_positions_angstrom": [[-1.336, 9.625, -15.507], [-3.427, 6.525, -14.596], [-1.017, 2.668, -13.638], [-3.499, 7.762, -12.461], [1.33, 4.102, -12.231], [1.819, 7.359, -12.325], [0.927, 9.708, -12.112], [-1.159, 4.424, -11.646], [-2.77, 6.177, -10.81], [3.082, 5.888, -10.729], [0.096, 6.406, -10.711], [2.182, 4.19, -10.623], [-1.351, 8.768, -10.33], [0.381, 9.505, -10.384], [0.01, 2.123, -10.298], [1.819, 8.391, -9.912], [0.189, 0.254, -9.768], [-1.44, 6.904, -9.654], [1.486, 6.567, -9.389], [-1.125, 2.762, -9.057], [0.182, 10.743, -8.948], [1.563, 4.681, -8.873], [-1.381, 4.575, -8.831], [-2.933, 6.764, -8.247], [3.08, 6.781, -8.15], [-0.019, 6.822, -8.126], [-2.972, 4.864, -7.487], [3.057, 4.814, -7.472], [-0.091, 2.828, -7.316], [-0.015, 4.93, -7.423], [-1.524, 9.048, -7.259], [1.602, 9.027, -7.16], [-3.032, 8.044, -6.884], [0.007, 8.154, -6.792], [3.0, 7.916, -6.658], [-1.513, 5.22, -6.275], [0.023, 11.28, -6.337], [1.522, 5.165, -6.312], [3.042, 7.492, -4.962], [0.008, 7.626, -5.061], [-3.061, 7.658, -5.106], [-1.519, 4.751, -4.484], [0.0, 10.878, -4.484], [1.519, 4.751, -4.484], [-1.519, 9.885, -4.196], [0.0, 3.757, -4.196], [1.519, 9.885, -4.196], [-1.519, 7.976, -3.866], [0.0, 1.848, -3.866], [1.519, 7.976, -3.866], [-1.519, 6.085, -3.178], [0.0, 12.213, -3.178], [1.519, 6.085, -3.178], [3.038, 8.141, -2.462], [0.0, 8.141, -2.462], [-3.038, 8.141, -2.462], [3.038, 6.251, -1.775], [0.0, 6.251, -1.775], [-3.038, 6.251, -1.775], [3.038, 4.341, -1.445], [0.0, 4.341, -1.445], [-3.038, 4.341, -1.445], [-1.519, 3.348, -1.156], [0.0, 9.476, -1.156], [1.519, 3.348, -1.156], [-1.519, 6.604, -0.616], [0.0, 0.476, -0.616], [1.519, 6.604, -0.616], [-1.519, 2.88, 0.616], [0.0, 9.008, 0.616], [1.519, 2.88, 0.616], [-1.519, 6.136, 1.156], [0.0, 0.008, 1.156], [1.519, 6.136, 1.156], [3.038, 5.143, 1.445], [0.0, 5.143, 1.445], [-3.038, 5.143, 1.445], [-1.519, 9.361, 1.775], [0.0, 3.233, 1.775], [1.519, 9.361, 1.775], [-1.519, 7.471, 2.462], [0.0, 1.343, 2.462], [1.519, 7.471, 2.462], [-1.519, 3.399, 3.178], [0.0, 9.527, 3.178], [1.519, 3.399, 3.178], [3.038, 7.636, 3.866], [0.0, 7.636, 3.866], [-3.038, 7.636, 3.866], [3.038, 5.727, 4.196], [0.0, 5.727, 4.196], [-3.038, 5.727, 4.196], [-1.519, 4.734, 4.484], [0.0, 10.861, 4.484], [1.519, 4.734, 4.484], [-1.543, 7.997, 5.101], [-0.005, 1.82, 5.085], [1.526, 7.928, 5.088], [-1.545, 4.259, 6.255], [0.066, 10.378, 6.224], [1.52, 4.435, 6.352], [0.003, 1.428, 6.846], [-1.571, 7.485, 6.843], [1.458, 7.522, 6.856], [-0.055, 6.55, 7.263], [3.136, 4.551, 7.263], [-3.079, 6.541, 7.379], [3.021, 6.606, 7.423], [-3.016, 4.534, 7.46], [-0.134, 4.66, 7.478], [0.135, 2.814, 8.054], [1.348, 8.85, 8.13], [-1.579, 8.857, 8.205], [-0.226, 10.921, 8.753], [-1.587, 4.762, 8.811], [1.298, 5.015, 9.289], [1.444, 3.153, 9.313], [0.072, 9.051, 9.522], [3.184, 6.287, 9.554], [-1.661, 3.435, 10.287], [-2.62, 6.346, 10.194], [-0.07, 7.44, 10.477], [0.425, 5.721, 10.87], [1.764, 2.48, 10.906], [0.908, 10.02, 10.947], [-1.13, 5.019, 11.664], [1.462, 5.583, 12.409], [1.414, 8.105, 12.539], [-0.756, 11.345, 12.422], [0.337, 3.07, 12.676], [-1.061, 1.179, 13.753], [-0.098, 4.186, 14.794], [-1.751, 5.602, 14.124], [-0.158, 9.01, 16.629], [-0.281, 2.12, 15.867], [1.713, 5.623, 15.031], [-1.696, 12.109, 19.096], [-3.706, 8.889, 19.992], [0.546, 8.873, 20.776], [-1.741, 5.644, 18.558], [0.395, 5.803, 22.803], [-1.89, 2.736, 24.151], [-1.606, 8.913, 23.96], [-3.588, 6.042, 22.98]]}, "structure_relaxed_in_r2scan": {"lattice_angstrom": [[4.557, 6.128, 0.0], [-4.557, 6.128, 0.0], [-2.269, 4.521, 36.894]], "species": ["O", "O", "O", "Eu", "O", "Eu", "O", "Eu", "O", "O", "O", "Ga", "O", "Ga", "O", "O", "Ga", "Ga", "Ga", "Ga", "O", "O", "O", "O", "O", "O", "Ga", "Ga", "O", "Ga", "O", "O", "Ga", "Ga", "Ga", "O", "O", "O", "O", "O", "O", "Ga", "Ga", "Ga", "O", "O", "O", "Ga", "Ga", "Ga", "O", "O", "O", "O", "O", "O", "Ga", "Ga", "Ga", "O", "O", "O", "Ga", "Ga", "Ga", "O", "O", "O", "O", "O", "O", "Ga", "Ga", "Ga", "O", "O", "O", "Ga", "Ga", "Ga", "O", "O", "O", "O", "O", "O", "Ga", "Ga", "Ga", "O", "O", "O", "Ga", "Ga", "Ga", "O", "O", "O", "O", "O", "O", "Ga", "Ga", "Ga", "O", "Ga", "O", "O", "Ga", "Ga", "O", "O", "O", "O", "O", "O", "Ga", "Ga", "Ga", "Ga", "Eu", "O", "Ga", "O", "O", "O", "O", "Eu", "Eu", "Eu", "O", "O", "Eu", "Eu", "Eu", "Eu", "Eu", "Eu", "Eu", "Eu", "Eu", "Eu", "Eu", "Eu"], "cartesian_positions_angstrom": [[-1.264, 9.482, -15.413], [-3.451, 6.598, -14.483], [-0.972, 2.426, -13.246], [-3.415, 7.82, -12.44], [1.349, 4.096, -12.231], [1.781, 7.34, -12.355], [0.973, 9.708, -12.115], [-1.14, 4.551, -11.995], [-2.766, 6.162, -10.823], [3.053, 5.884, -10.691], [0.118, 6.362, -10.682], [2.172, 4.164, -10.601], [-1.317, 8.757, -10.327], [0.414, 9.507, -10.387], [0.12, 2.09, -10.24], [1.843, 8.39, -9.883], [0.194, 0.239, -9.766], [-1.421, 6.847, -9.662], [1.528, 6.561, -9.383], [-1.078, 2.869, -9.173], [0.198, 10.74, -8.936], [1.556, 4.66, -8.846], [-1.383, 4.632, -8.805], [-2.922, 6.754, -8.228], [3.072, 6.72, -8.101], [0.01, 6.825, -8.105], [-2.968, 4.872, -7.484], [3.057, 4.821, -7.462], [-0.095, 2.841, -7.346], [-0.002, 4.949, -7.42], [-1.525, 9.063, -7.206], [1.589, 9.05, -7.122], [-3.043, 8.055, -6.9], [0.01, 8.155, -6.792], [3.005, 7.942, -6.699], [-1.502, 5.221, -6.256], [0.029, 11.285, -6.313], [1.52, 5.164, -6.284], [3.043, 7.548, -4.971], [0.006, 7.641, -5.04], [-3.06, 7.676, -5.093], [-1.519, 4.751, -4.484], [0.0, 10.878, -4.484], [1.519, 4.751, -4.484], [-1.519, 9.885, -4.196], [0.0, 3.757, -4.196], [1.519, 9.885, -4.196], [-1.519, 7.976, -3.866], [0.0, 1.848, -3.866], [1.519, 7.976, -3.866], [-1.519, 6.085, -3.178], [0.0, 12.213, -3.178], [1.519, 6.085, -3.178], [3.038, 8.141, -2.462], [0.0, 8.141, -2.462], [-3.038, 8.141, -2.462], [3.038, 6.251, -1.775], [0.0, 6.251, -1.775], [-3.038, 6.251, -1.775], [3.038, 4.341, -1.445], [0.0, 4.341, -1.445], [-3.038, 4.341, -1.445], [-1.519, 3.348, -1.156], [0.0, 9.476, -1.156], [1.519, 3.348, -1.156], [-1.519, 6.604, -0.616], [0.0, 0.476, -0.616], [1.519, 6.604, -0.616], [-1.519, 2.88, 0.616], [0.0, 9.008, 0.616], [1.519, 2.88, 0.616], [-1.519, 6.136, 1.156], [0.0, 0.008, 1.156], [1.519, 6.136, 1.156], [3.038, 5.143, 1.445], [0.0, 5.143, 1.445], [-3.038, 5.143, 1.445], [-1.519, 9.361, 1.775], [0.0, 3.233, 1.775], [1.519, 9.361, 1.775], [-1.519, 7.471, 2.462], [0.0, 1.343, 2.462], [1.519, 7.471, 2.462], [-1.519, 3.399, 3.178], [0.0, 9.527, 3.178], [1.519, 3.399, 3.178], [3.038, 7.636, 3.866], [0.0, 7.636, 3.866], [-3.038, 7.636, 3.866], [3.038, 5.727, 4.196], [0.0, 5.727, 4.196], [-3.038, 5.727, 4.196], [-1.519, 4.734, 4.484], [0.0, 10.861, 4.484], [1.519, 4.734, 4.484], [-1.533, 7.968, 5.023], [-0.005, 1.854, 5.011], [1.51, 7.978, 5.021], [-1.598, 4.289, 6.262], [-0.051, 10.385, 6.221], [1.493, 4.311, 6.277], [-0.047, 1.388, 6.782], [-1.583, 7.454, 6.779], [1.441, 7.588, 6.824], [-0.048, 6.532, 7.136], [3.037, 4.667, 7.389], [-3.113, 6.523, 7.186], [2.966, 6.598, 7.16], [-3.137, 4.587, 7.514], [-0.124, 4.629, 7.446], [0.014, 2.746, 8.024], [1.358, 8.878, 8.109], [-1.606, 8.725, 8.136], [-0.179, 10.884, 8.764], [-1.628, 4.884, 8.863], [1.418, 4.841, 8.833], [1.498, 2.998, 9.304], [-0.027, 9.126, 9.509], [4.017, 7.716, 10.022], [-1.727, 3.702, 10.357], [-1.811, 6.653, 10.399], [0.338, 7.346, 10.208], [1.861, 6.283, 9.965], [2.8, 3.028, 10.737], [1.05, 9.832, 10.986], [-1.223, 4.913, 11.852], [1.764, 5.596, 11.782], [1.515, 7.876, 12.44], [-0.542, 11.357, 11.955], [0.757, 3.505, 12.282], [-0.712, 1.384, 13.036], [0.054, 4.093, 14.554], [-1.82, 5.287, 14.014], [-0.287, 8.916, 15.759], [-0.303, 1.905, 15.195], [1.643, 5.414, 15.422], [-0.711, 11.644, 18.518], [-2.961, 8.767, 18.75], [1.138, 8.259, 19.142], [-1.501, 5.402, 17.806], [0.872, 5.507, 21.427], [-1.622, 2.658, 22.517], [-0.85, 8.979, 22.221], [-3.02, 6.104, 21.529]]}}], "notes_on_the_results": {"notes": ["in cell 1 one or more of the contact's atoms have at least four O neighbours, as in their oxide, which the mixed layer's thickness can miss; the barrier is that of this reacted interface", "in cell 1 the two interfaces together hold much more O than the semiconductor's formula gives, as the search could add and remove atoms; a real contact with less O to draw on could have another barrier", "the relaxation of cell 1 stopped before it had settled, so those values aren't a fully relaxed interface's", "at electron barriers under 0.31 eV the Fermi level is inside r²SCAN's own conduction band, whose electrons may hold the barrier up", "in its cell the two crystals have mixed, so the interface isn't abrupt: the barrier there is that of the mixed layer found, and not of the contact's own crystal and face, and the interface energy includes the heat of that reaction, as far as this thin cell and short search let it go", "the search could add or remove atoms at the chemical potentials given, as if from a reservoir, and the interface energy includes what that gained; had the two crystals been their only source, with pure elements left over, the same cells would give −2.59 J/m², or less if those elements reacted in turn", "the learned potential has this contact's own cell up to 8% from r²SCAN's, so its choice of cells, and the strain energy that the interface energy rests on, are less sure", "the valence edge is the highest level on the k-mesh, without spin–orbit coupling, so the gap and the hole barrier may be a little over this method's converged values"]}, "run_times": ["structure search with the learned potential PET-MAD, 2 runs (144 atoms): 471 to 580 s each on 16 vCPUs (AMD EPYC, Intel Xeon).", "r²SCAN relaxation, 2 runs (144 atoms): 3,447 to 4,208 s each on 16 vCPUs (Intel Xeon).", "r²SCAN single point, with no result: 21,867 s on 16 vCPUs (Intel Xeon).", "r²SCAN single point (144 atoms): 815 s on 16 vCPUs (Intel Xeon)."]}